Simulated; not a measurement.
{"formula": "La4Si2O7Se3", "space_group": "I4_1/amd", "property": "spin–orbit splittings at the band edges", "method": {"name": "r²SCAN with spin–orbit coupling", "program": "dft", "known_error": "In our tests on 11 semiconductors with no atom heavier than tellurium, r²SCAN's split-off energies were typically 5% under the measured ones (in Carrier and Wei, arXiv:cond-mat/0403409), while its gaps are usually too narrow, and its spin splittings have had only one test against measurement (Sakano et al., arXiv:1205.3005)."}, "notes": ["The bands, and so the gap, were made self-consistent with spin–orbit coupling, with no atom moved.", "The crystal has an inversion, which with time reversal keeps every level twofold, so no band's spins are split.", "Coordinates of k are in the reciprocal axes of the conventional cell.", "The remaining notes are on the crystal's structure and ground state.", "The gap in r²SCAN is typically 20 to 30% too narrow, by our tests."], "structure": {"origin_choice": 2, "cell": {"a": 12.307, "c": 14.75}, "sites": [["La", "16g", 0.1719, 0.4219, 0.875], ["La", "16h", 0, 0.0094, 0.3343], ["Si", "16h", 0, 0.1266, 0.0944], ["O", "8e", 0, 0.25, 0.1376], ["O", "16h", 0, 0.0274, 0.1698], ["O", "32i", 0.1155, 0.1098, 0.0421], ["Se", "4a", 0, 0.75, 0.125], ["Se", "4b", 0, 0.25, 0.375], ["Se", "16f", 0.3529, 0, 0]], "relaxed_in": "r²SCAN", "starting_structure": "a calculated one from the Materials Project"}, "values": {"r²SCAN_gap_without_the_coupling_eV": 2.71, "r²SCAN_gap_with_the_coupling_eV": 2.69, "valence_top_at": "Γ", "conduction_bottom_at": "near k = (0.33, 0.33, 0)", "valence_spin_splitting_meV": 0, "valence_spin_splitting_coefficient_α_eV_Å": 0, "conduction_spin_splitting_meV": 0, "conduction_spin_splitting_coefficient_α_eV_Å": 0}, "ground_state": {"method": "r²SCAN", "program": "dft", "energy_above_hull_meV_per_atom": 0, "magnetic_order": "none"}, "notes_on_the_results": {"notes": ["Without the coupling, neither edge is a threefold level that lies clear of the other bands, so no split-off energy is given."]}, "run_times": {"this_property": ["r²SCAN+SOC single point with band energies (64 atoms, 2×2×2 k-mesh, with a search for the band edges over many further k-points): 1.8 min on 16 vCPUs (AMD EPYC)."]}}